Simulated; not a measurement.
{"formula": "SrCu2Sb2O4Se2", "space_group": "I4/mmm", "property": "electric field gradients and quadrupole couplings", "method": {"name": "r²SCAN+rVV10", "program": "dft", "known_error": "In our tests on 74 crystals, 83 quadrupole couplings of various elements lay typically 10% from the measured ones, and within 25% four times in five, though small ones can be far off."}, "notes": ["The gradients are for atoms at rest. Vzz is the tensor's principal value of largest size. A coupling is the size of eQVzz/h, for the isotope's tabulated quadrupole moment Q (Stone, IAEA, INDC(NDS)-0833, 2021).", "Spin–orbit coupling is left out, which can move the gradients at and beside Sb. In our tests it moved some heavy elements' by next to nothing, and Bi's in Bi₂Se₃ by over half."], "caution": "Some of these results are doubtful; see the notes after them.", "values": {"sites": {"Sr": {"Vzz_1e21_V_per_m2": -11.8, "asymmetry": 0.0, "isotope": "87Sr", "quadrupole_coupling_size_MHz": 87.2, "highest_NQR_line_MHz": 14.5}, "Cu": {"Vzz_1e21_V_per_m2": 3.05, "asymmetry": 0.0, "Vzz_axis": "along c", "isotope": "63Cu", "quadrupole_coupling_size_MHz": 16.2, "highest_NQR_line_MHz": 8.11}, "Sb": {"Vzz_1e21_V_per_m2": -19.4, "asymmetry": 0.0, "isotope": "121Sb", "quadrupole_coupling_size_MHz": 254, "highest_NQR_line_MHz": 76.3}, "O": {"Vzz_1e21_V_per_m2": -10.8, "asymmetry": 0.98, "isotope": "17O", "quadrupole_coupling_size_MHz": 6.7, "highest_NQR_line_MHz": 1.78}, "Se": {"Vzz_1e21_V_per_m2": -11.6, "asymmetry": 0.0}}}, "structure": {"cell": {"a": 3.765, "c": 26.177}, "sites": [["Sr", "2a", 0, 0, 0], ["Cu", "4d", 0, 0.5, 0.25], ["Sb", "4e", 0, 0, 0.4018], ["O", "8g", 0, 0.5, 0.064], ["Se", "4e", 0, 0, 0.1919]], "relaxed_in": "r²SCAN+rVV10", "starting_structure": "a calculated one from the Alexandria database"}, "ground_state": {"method": "r²SCAN+rVV10", "program": "dft", "energy_above_hull_meV_per_atom": 105, "magnetic_order": "none"}, "notes_on_the_results": {"notes": ["By Löwdin's projections, Cu's d orbitals hold 9.68 electrons, and dxy + dx²−y² − (dxz + dyz)/2 − dz² is +0.09, with z along the axis of Vzz. These counts move charge from anions to cations, so they compare only between sites with like neighbours, and to about 0.03 electron. A positive imbalance makes Vzz more positive, but uneven p orbitals, which aren't counted, often outweigh it.", "At Sr, Sb, O and Se, a coarser mesh of k-points may change the gradient by up to a quarter, or by 0.04 × 10²¹ V/m² where it is small.", "Where the asymmetry is near 1, Vzz's sign and axis say little."]}, "run_times": {"this_property": ["r²SCAN+rVV10 single point with electric field gradients (11 atoms, 1,152 k-points): 12 s on 16 vCPUs (AMD EPYC).", "r²SCAN+rVV10 single point with electric field gradients (11 atoms, 484 k-points): 38 s on 4 vCPUs (Intel Xeon).", "r²SCAN+rVV10 single point (11 atoms, 484 k-points): 49 s on 4 vCPUs (Intel Xeon).", "Together these used 9.0 vCPU-minutes."]}}